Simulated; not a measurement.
{"material": "amorphous Co₇₇P₁₈B₅", "nominal_atomic_percent": {"B": 5.0, "Co": 77.0, "P": 18.0}, "how_its_cells_were_made": "The learned potential PET-OMat-S 1.0 cooled 4 melts of about 100 atoms (starting temperature 2500 to 2600 K) at 69 to 72 K/ps, with its pressure corrected to DFT's, to 45% of their starting temperature, and then to 300 K in a few ps. VASP, in r²SCAN at one k-point, with collinear spin from a ferromagnetic start, then relaxed each glass's atoms and volume at 0 K. So fast a quench leaves more disorder than a real glass has, and the composition may really crystallise or unmix.", "cell": "Number 3 of 4. One cell's values scatter about the glass's.", "atoms_in_the_cell": {"B": 5, "Co": 77, "P": 18}, "structure": {"method": "A learned potential's quench, relaxed in r²SCAN by VASP.", "cubic_cell_side_angstrom": 10.199, "positions_angstrom": {"B": [[4.38, 3.01, 6.41], [2.42, 2.29, 6.1], [8.7, 6.9, 8.23], [9.48, 7.09, 5.05], [10.18, 6.13, 8.92]], "Co": [[7.87, 6.96, 6.4], [8.91, 9.86, 2.63], [1.38, 0.04, 8.75], [0.93, 1.95, 7.58], [6.45, 7.54, 1.55], [2.65, 8.12, 1.8], [9.12, 5.1, 0.07], [4.74, 5.43, 8.41], [2.17, 6.24, 8.73], [10.16, 8.2, 8.95], [4.36, 7.2, 10.0], [4.58, 5.41, 5.95], [5.88, 1.64, 6.44], [9.16, 0.42, 8.96], [1.8, 1.91, 4.06], [5.72, 7.43, 5.14], [6.88, 6.24, 9.37], [3.18, 3.86, 4.92], [5.7, 5.55, 3.3], [1.73, 4.12, 3.0], [9.03, 5.03, 5.45], [10.0, 0.69, 4.96], [4.95, 2.98, 8.8], [8.48, 4.92, 7.94], [8.83, 3.1, 1.6], [4.11, 3.82, 2.68], [5.58, 3.39, 4.67], [9.4, 2.81, 9.43], [6.12, 10.15, 4.64], [7.35, 5.26, 1.54], [1.89, 8.35, 7.35], [3.96, 1.36, 5.04], [4.68, 8.41, 3.27], [0.46, 1.43, 0.73], [7.51, 2.25, 8.1], [7.72, 4.15, 3.59], [5.72, 7.68, 7.77], [0.92, 3.95, 0.72], [0.15, 6.66, 6.94], [6.26, 4.13, 7.18], [3.58, 0.32, 2.78], [7.87, 6.71, 3.7], [9.69, 5.23, 2.55], [1.92, 0.26, 6.16], [4.79, 9.46, 0.82], [2.81, 5.62, 1.08], [7.09, 3.83, 9.78], [9.85, 3.33, 4.01], [4.3, 9.38, 6.3], [3.06, 7.36, 5.36], [2.94, 3.86, 7.46], [5.12, 4.69, 0.62], [1.22, 9.92, 3.02], [8.16, 8.98, 0.43], [0.69, 4.29, 8.41], [7.93, 8.7, 8.21], [10.08, 7.73, 3.05], [6.55, 1.48, 10.13], [8.09, 0.59, 6.46], [2.41, 2.31, 9.56], [0.33, 9.18, 0.92], [3.35, 5.93, 3.61], [6.51, 0.28, 2.07], [0.91, 5.96, 4.64], [4.41, 1.91, 1.2], [0.87, 8.5, 5.12], [6.4, 3.06, 1.97], [0.99, 3.66, 5.78], [3.57, 1.31, 7.5], [7.78, 1.66, 3.71], [3.75, 9.21, 8.69], [8.58, 8.9, 4.87], [0.63, 6.74, 0.64], [10.03, 9.52, 6.96], [2.55, 0.12, 0.61], [7.78, 2.86, 5.67], [5.95, 0.08, 8.16]], "P": [[5.33, 1.64, 3.34], [4.32, 0.94, 9.51], [10.02, 1.52, 2.86], [9.43, 3.17, 6.99], [2.07, 5.53, 6.39], [6.26, 8.49, 9.7], [2.12, 8.22, 9.87], [3.76, 7.2, 7.38], [1.47, 6.35, 2.63], [8.45, 0.93, 0.87], [3.12, 4.36, 9.61], [6.99, 8.7, 3.32], [2.92, 9.37, 4.46], [2.31, 2.23, 1.78], [6.79, 8.98, 6.36], [4.5, 6.68, 1.89], [6.76, 5.37, 5.32], [8.7, 7.08, 1.43]]}}, "density": {"method": "The volume that VASP's r²SCAN gave after the learned potential's quench.", "known_error": "Against 31 measured amorphous metals it was 3% high on average, and its root-mean-square error in a change was 9%.", "g_per_cm3": 8.06}}